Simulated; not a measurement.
{"formula": "EuB6", "space_group": "Pm-3m", "property": "the elastic constants, and the bulk, shear and Young's moduli", "method": {"name": "small strains, starting from the crystal as relaxed in BEEF-vdW", "program": "VASP 6.6.1", "run_in": "BEEF-vdW", "as_run": ["VASP strained the relaxed crystal, in BEEF-vdW."], "in_general": "The cell is strained slightly along each independent direction, its atoms are relaxed, and the elastic constants are read from the stresses, in the ground state's own method and magnetic order. The moduli are Hill's means for a dense polycrystal at 0 K. They say how a perfect crystal gives at first, and nothing of when it yields or breaks. Our DFT code, VASP or ABINIT gives the forces and stresses, and our own scripts fit the constants to them. Outside our DFT code they also relax the atoms, and they correct VASP's stress for its cutoff."}, "notes": ["VASP strained the relaxed crystal, in BEEF-vdW."], "caution": "Some of these results are doubtful; see the notes after them.", "values": {"bulk_modulus_in_GPa": 150, "shear_modulus_in_GPa": 107, "Young's_modulus_in_GPa": 260}, "structure": {"cell": {"a": 4.166}, "sites": [["Eu", "1a", 0, 0, 0], ["B", "6f", 0.2012, 0.5, 0.5]], "relaxed_in": "BEEF-vdW", "starting_structure": "a measured one from the Crystallography Open Database"}, "notes_on_the_results": {"notes": ["Elastic constants in GPa (atoms relaxed under strains of about 2%): C₁₁ = 428, C₁₂ = 10.6, C₄₄ = 66.3.", "A polycrystal, by Hill's mean: bulk modulus 150 GPa, shear modulus 107 GPa, Young's modulus 260 GPa, Poisson's ratio 0.21. The crystal is so anisotropic that the mean is only a rough guide, since Reuss's and Voigt's bounds put the shear modulus between 91.2 and 123 GPa."]}, "run_times": {"this_calculation": ["The learned potential PET-OMat, finite-difference Hessian to precondition DFT's relaxation, 3 runs (7 atoms): 10 to 11 s each on 4 vCPUs (AMD EPYC), summing to 32 s.", "VASP, BEEF-vdW relaxation in a fixed cell for the elastic constants, 3 runs (7 atoms, 16×16×16 k-mesh, spin-polarised): from 2.1 min (2 steps) to 14 min (3 steps) on 16 vCPUs, summing to 24 min.", "Together these used 6.4 vCPU-hours."]}}